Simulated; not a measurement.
{"formula": "LiGdOS", "space_group": "P4/nmm", "property": "magnetic ground state among collinear orders", "method": {"name": "r²SCAN", "program": "dft", "known_error": "On compounds whose moments are Gd's in our tests, it told rightly whether a magnet has a net moment or is an antiferromagnet in 74 of 88, and gave a net moment to 14 of the 68 antiferromagnets. Its competing phases and elements may have used any of our builds. Put on one zero, their energies agreed within 0.13 meV per atom in nine of ten, but about one magnetic run in fifty ended in another state."}, "notes": ["The moments are spins alone, and a site's is that within a sphere whose radius is about 0.4 of its atom's shortest bond.", "The gap in r²SCAN is typically 20 to 30% too narrow, by our tests."], "caution": "Some of these results are doubtful; see the notes after them.", "values": {"magnetic_order": "antiferromagnetic", "kind_of_order_is_decided_in_this_method": true, "net_moment_μB_per_formula_unit": 0.0, "site_moments_μB": {"Gd": [6.84, -6.84]}, "list_of_orders": [{"order": "the ground state's order (spins opposed in all of the Gd–Gd pairs at 3.59 Å, none at 3.86 Å and all at 6.83 Å)", "energy_meV_per_magnetic_atom": -4.7}, {"order": "spins opposed in all of the Gd–Gd pairs at 3.59 Å, none at 3.86 Å and none at 6.83 Å", "energy_meV_per_magnetic_atom": -4.7}, {"order": "spins opposed in half of the Gd–Gd pairs at 3.59 Å, all at 3.86 Å and half at 6.83 Å", "energy_meV_per_magnetic_atom": -4.3}, {"order": "spins opposed in half of the Gd–Gd pairs at 3.59 Å, half at 3.86 Å and half at 6.83 Å", "energy_meV_per_magnetic_atom": -3.3}, {"order": "parallel spins", "energy_meV_per_magnetic_atom": 0}]}, "structure": {"origin_choice": 2, "cell": {"a": 3.863, "c": 8.596}, "sites": [["Li", "2a", 0.75, 0.25, 0], ["Gd", "2c", 0.25, 0.25, 0.3642], ["O", "2b", 0.75, 0.25, 0.5], ["S", "2c", 0.25, 0.25, 0.83]], "relaxed_in": "r²SCAN", "starting_structure": "a calculated one from the Open Quantum Materials Database"}, "ground_state": {"method": "r²SCAN", "program": "dft", "energy_above_hull_meV_per_atom": 41}, "notes_on_the_results": {"notes": ["By their coarse meshes of k-points, the list's energies can be several meV off.", "Spins are opposed in all of the Gd–Gd pairs at 3.59 Å and in none at 3.86 Å. The spins form alternating (001) layers, 2.3 to 6.3 Å apart.", "This is the lowest state found from seven collinear starts. The list's distances and energies, per Gd, are from rougher runs with fewer k-points, on the structure relaxed from parallel spins. With the full k-points, and relaxed only where that promised a gain, this state lies 4.7 meV per Gd below parallel spins. Relaxing this order promised next to no gain, so its structure is the one to which the parallel start relaxed. The list leaves out further states, from −2.1 up."]}}